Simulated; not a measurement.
{"formula": "Ti6Sn5", "space_group": "P6_3/mmc", "property": "relaxed structure and formation energy", "method": {"name": "r²SCAN", "program": "dft", "known_error": "On alloys and other crystals with few anions or none in our tests, it missed measured formation enthalpies by 0.05 eV per atom and volumes by 1.5% on average."}, "notes": ["A learned potential took the relaxation's first steps, and DFT finished it. No distortion of lower symmetry was looked for, except any that an order of spins or orbitals brings, so the crystal may be unstable against one.", "The values with spin–orbit coupling rest on a further run, with no atom moved and the spins started along c. All the others leave it out.", "The hull is built from a list of measured and predicted phases of these elements, in the same method. Most of those were relaxed by a learned potential and then loosely by DFT, which in a few left the potential's cell as it was.", "In our tests the cohesive energies of 22 transition metals missed by 0.4 eV per atom on average, and a compound carries its elements' errors in proportion.", "The states at the Fermi level are averaged over about 0.1 eV.", "A label such as Ti1 counts that element's sites, in the structure's order.", "The formation energy is relative to ω-Ti (lower in r²SCAN than its usual form) and grey Sn.", "r²SCAN puts grey tin, the reference for Sn, about 0.1 eV per atom too far below white tin, the metal (against the real difference in Mehl et al., arXiv:2010.07168). So a metal's formation energy can be about 0.1 eV too high for each Sn atom, as our fit to measured intermetallics also finds, with a wide scatter. That changes its energy above the hull only where elemental Sn is a competing phase."], "caution": "Some of these results are doubtful; see the notes after them.", "structure": {"cell": {"a": 9.265, "c": 5.7}, "sites": [["Ti", "6g", 0.5, 0, 0], ["Ti", "6h", 0.1561, 0.3122, 0.25], ["Sn", "2a", 0, 0, 0], ["Sn", "2c", "1/3", "2/3", 0.25], ["Sn", "6h", 0.7954, 0.5908, 0.25]], "relaxed_in": "r²SCAN", "before_relaxation": {"source": "a measured one from the Crystallography Open Database", "space_group": "P6_3/mmc", "cell": {"a": 9.248, "c": 5.69}, "sites": [["Ti", "6g", 0.5, 0, 0], ["Ti", "6h", 0.165, 0.33, 0.25], ["Sn", "2a", 0, 0, 0], ["Sn", "2c", "1/3", "2/3", 0.25], ["Sn", "6h", 0.795, 0.59, 0.25]]}}, "values": {"formation_energy_eV_per_atom": -0.397, "energy_above_hull_meV_per_atom": 0, "cohesive_energy_eV_per_atom": 4.43, "band_gap_eV": 0.0, "states_at_fermi_level_per_eV_per_atom": 0.65, "unenhanced_sommerfeld_coefficient_mJ_per_K2_per_mol_of_atoms": 1.53, "density_g_per_cm3": 6.9, "volume_Å3_per_atom": 19.26, "magnetic_order": "antiferromagnetic", "kind_of_order_is_decided_in_this_method": false, "net_moment_μB_per_formula_unit": 0.0, "formation_energy_with_spin_orbit_eV_per_atom": -0.398, "band_gap_with_spin_orbit_eV": 0.0, "states_at_fermi_level_with_spin_orbit_per_eV_per_atom": 0.65, "dimensions_of_bonding": 3, "is_polar": false, "nearest_neighbours_Å": {"Ti–Sn": 2.82, "Sn–Sn": 2.85}, "neighbours": {"Ti1": "6 Sn (4 at 2.82 and 2 at 3.03 Å) and 6 Ti (2 at 2.85 and 4 at 3.11 Å)", "Ti2": "7 Sn at 2.84 to 2.97 Å and 4 Ti at 3.11 Å", "Sn1": "2 Sn at 2.85 Å and 6 Ti at 2.88 Å", "Sn2": "9 Ti (3 at 2.84 and 6 at 3.03 Å) and 6 Sn at 3.52 Å", "Sn3": "8 Ti (4 at 2.82, 2 at 2.95 and 2 at 2.97 Å) and 6 Sn (2 at 3.52 and 4 at 3.58 Å)"}, "lowest_mixture_of_other_formulas": [{"formula": "Ti24Sn19", "space_group": "P2/m", "share_of_atoms": 0.92, "formation_energy_eV_per_atom": -0.391, "structure_is_by_analogy": true}, {"formula": "Ti2Sn3", "space_group": "Cmce", "share_of_atoms": 0.08, "formation_energy_eV_per_atom": -0.303, "structure_is_from": "the Materials Project"}], "energy_above_that_mixture_meV_per_atom": -13}, "measured": ["Measured at an unlisted temperature: a = 9.248 Å and c = 5.690 Å (Naturwissenschaften 50, 41, 1963; COD 1528037). The relaxed volume is 0.5% larger. In the measured cell, the relaxed fractional coordinates put every atom within 0.15 Å of its measured place.", "Measurements find no magnetic order, by magnetic susceptibility (quoted by Jeong, arXiv:cond-mat/0603313, 2006).", "The measured Sommerfeld coefficient is 40 mJ/K² per mole of formula units, at a low temperature, from the heat capacity (quoted by Jeong, arXiv:cond-mat/0603313, 2006).", "Measured: Sommerfeld coefficient 3.64 mJ/(K² mol of atoms) (at a low temperature, from the heat capacity).", "Measured: volume 19.16 Å³/atom (diffraction).", "Measured: volume 19.04 Å³/atom (diffraction)."], "notes_on_the_results": {"notes": ["Learned potentials relaxed some other structures of this formula and put them higher, and DFT didn't calculate them, so one may still be lower. The nearest are in space groups Ibam and Immm, and are estimated to lie about 20 and 30 meV per atom higher.", "The relaxed crystal is itself among the listed phases, one from the Materials Project, and the Materials Project or the COD lists a sample in its space group.", "The magnetic order is undecided, since the lowest states are too close to rank with confidence. DFT often gives a metal weak moments that the real one lacks, so this one's may not be real."]}, "run_times": {"relaxation_and_ground_state": ["r²SCAN single point, 3 runs (22 atoms): from 13 s (175 k-points, light settings) to 3.8 min (324 k-points, spin-polarised) on 4 vCPUs (AMD EPYC), summing to 5.7 min.", "r²SCAN single point, 15 runs (spin-polarised): from 21 s (22 atoms, 200 k-points, light settings) to 42 min (44 atoms, 144 k-points, light settings) on 16 vCPUs (AMD EPYC), summing to 89 min.", "r²SCAN single point (22 atoms, 288 k-points, spin-polarised, light settings): 7 s on one H100 GPU.", "r²SCAN single point (22 atoms, 175 k-points, spin-polarised, light settings): 2.5 min on 32 vCPUs (AMD EPYC).", "r²SCAN relaxation (22 atoms, 112 k-points, spin-polarised, 4 steps): 94 s on 16 vCPUs (AMD EPYC).", "r²SCAN single point, with its SCF unconverged (22 atoms, 175 k-points, spin-polarised, light settings): 5.1 min on 16 vCPUs (AMD EPYC).", "r²SCAN single point with band energies (44 atoms, 162 k-points, bands at 84 k-points, spin-polarised): 18 min on 16 vCPUs (AMD EPYC).", "r²SCAN single point with density of states (44 atoms, 30 k-points, 240-point k-mesh for the density of states, spin-polarised): 47 s on one H100 GPU.", "r²SCAN+SOC single point with density of states (44 atoms, 30 k-points, 240-point k-mesh for the density of states): 2.6 min on one H100 GPU.", "Together these used 32 vCPU-hours and 3.5 min of an H100."]}}